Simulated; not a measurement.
{"formula": "K3NaAu2As2", "space_group": "Pm", "property": "relaxed structure and formation energy", "method": {"name": "r²SCAN+rVV10", "program": "dft"}, "notes": ["A learned potential took the relaxation's first steps, and DFT finished it. No distortion of lower symmetry was looked for, except any that an order of spins or orbitals brings, so the crystal may be unstable against one.", "The values with spin–orbit coupling rest on a further run, with no atom moved. All the others leave it out.", "The hull is built from a list of measured and predicted phases of these elements, in the same method. Most of those were relaxed by a learned potential and then loosely by DFT, which in a few left the potential's cell as it was.", "In our tests the cohesive energies of 22 transition metals missed by 0.4 eV per atom on average, and a compound carries its elements' errors in proportion.", "A label such as K1 counts that element's sites, in the structure's order.", "The formation energy is relative to bcc K, bcc Na, fcc Au and grey As.", "Our list of phases has no other structure of this formula, so none was compared."], "caution": "Some of these results are doubtful; see the notes after them.", "structure": {"cell": {"a": 5.97, "b": 6.033, "c": 6.237, "beta": 104.42}, "sites": [["K", "1a", 0, 0, 0], ["K", "1a", 0.3589, 0, 0.6668], ["K", "1b", 0.0684, 0.5, 0.3447], ["Na", "1b", 0.7062, 0.5, 0.6751], ["Au", "2c", 0.5348, 0.2501, 0.1837], ["As", "1a", 0.7986, 0, 0.452], ["As", "1b", 0.2924, 0.5, 0.8967]], "relaxed_in": "r²SCAN+rVV10", "before_relaxation": {"source": "a calculated one from the Open Quantum Materials Database", "space_group": "Pm", "cell": {"a": 6.114, "b": 6.223, "c": 6.259, "beta": 104.71}, "sites": [["K", "1a", 0, 0, 0], ["K", "1a", 0.3582, 0, 0.6612], ["K", "1b", 0.0572, 0.5, 0.3504], ["Na", "1b", 0.6934, 0.5, 0.6936], ["Au", "2c", 0.5313, 0.2511, 0.1851], ["As", "1a", 0.7949, 0, 0.4486], ["As", "1b", 0.2839, 0.5, 0.9033]]}}, "values": {"formation_energy_eV_per_atom": -0.573, "energy_above_hull_meV_per_atom": 18, "cohesive_energy_eV_per_atom": 2.78, "band_gap_eV": 1.02, "gap_is_direct": false, "least_direct_gap_eV": 1.14, "density_g_per_cm3": 5.22, "volume_Å3_per_atom": 27.19, "magnetic_order": "none", "formation_energy_with_spin_orbit_eV_per_atom": -0.569, "band_gap_with_spin_orbit_eV": 0.92, "least_direct_gap_with_spin_orbit_eV": 1.05, "dimensions_of_bonding": 3, "is_polar": true, "nearest_neighbours_Å": {"Au–As": 2.5, "Na–As": 3.12, "K–As": 3.23, "K–Na": 3.34}, "neighbours": {"K1": "4 As (2 at 3.33 and 2 at 3.62 Å), 3 K (1 at 3.34 and 2 at 3.67 Å) and 4 Au (2 at 3.46 and 2 at 3.59 Å)", "K2": "4 As (1 at 3.23, 1 at 3.28 and 2 at 3.41 Å), 4 K (1 at 3.34, 2 at 3.80 and 1 at 3.87 Å), 4 Au (2 at 3.48 and 2 at 3.75 Å) and 2 Na at 3.65 Å", "K3": "3 Na (1 at 3.34, 1 at 3.85 and 1 at 4.20 Å), 4 As (1 at 3.37, 1 at 3.38 and 2 at 3.56 Å), 4 Au (2 at 3.44 and 2 at 3.52 Å) and 4 K (2 at 3.67 and 2 at 3.80 Å)", "Na": "4 As (1 at 3.12, 2 at 3.42 and 1 at 3.43 Å), 7 K at 3.34 to 4.20 Å and 4 Au (2 at 3.34 and 2 at 3.87 Å)", "Au": "2 As at 2.50 and 2.51 Å (176° apart), 2 Au at 3.01 and 3.02 Å, 1 Na at 3.34 Å and 5 K at 3.44 to 3.59 Å", "As1 and As2": "2 Au at 2.50 to 2.51 Å (74° apart), 6 K at 3.23 to 3.62 Å and 2 Na at 3.12 to 3.43 Å"}, "lowest_mixture_of_other_formulas": [{"formula": "K2AuAs", "space_group": "Cmcm", "share_of_atoms": 0.75, "formation_energy_eV_per_atom": -0.603, "structure_is_by_analogy": true}, {"formula": "Na2AuAs", "space_group": "Cmcm", "share_of_atoms": 0.25, "formation_energy_eV_per_atom": -0.556, "structure_is_from": "the Materials Project"}], "energy_above_that_mixture_meV_per_atom": 18}, "notes_on_the_results": {"notes": ["Through its 4 As, Na shares corners with 4 Na (Na–As–Na 124 to 132°). That count leaves out K and Au.", "No moments survive from a start with parallel spins.", "The band gap is indirect, from the zone-boundary point k = (0.5, 0, −0.5) to Γ. The least direct gap lies at Γ. Here k is in the reciprocal axes of the conventional cell.", "At its size, the gap in r²SCAN+rVV10 is typically 20 to 40% too narrow, by our tests, and can be under half the real one."], "on_the_method": {"known_error": "On compounds with a large volume per atom in our tests, it missed measured formation enthalpies by 0.06 eV per atom and volumes by 1.7% on average. Its competing phases and elements may have used any of our builds. Put on one zero, their energies agreed within 0.13 meV per atom in nine of ten, but about one magnetic run in fifty ended in another state."}}, "run_times": {"relaxation_and_ground_state": ["The learned potential PET-MAD, first guess at the structure, which DFT may not use (8 atoms): 13 s on 4 vCPUs (AMD EPYC).", "r²SCAN+rVV10 single point, 3 runs (8 atoms): from 6 s (30 k-points) to 15 s (180 k-points) on 4 vCPUs (AMD EPYC), summing to 33 s.", "r²SCAN+rVV10 relaxation (8 atoms, 40 k-points, 6 steps): 31 s on 4 vCPUs (Intel Xeon).", "r²SCAN+rVV10 single point with band energies (8 atoms, 40 k-points, bands at 112 k-points): 15 s on 16 vCPUs (Intel Xeon).", "r²SCAN+rVV10 single point with band energies (8 atoms, 40 k-points, bands at 10 k-points): 13 s on 4 vCPUs (Intel Xeon).", "r²SCAN+rVV10+SOC single point with band energies (8 atoms, 30 k-points, bands at 14 k-points): 15 s on 16 vCPUs (Intel Xeon).", "Together these used 14 vCPU-minutes."]}}